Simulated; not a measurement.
{"formula": "CsLiZrCl6", "space_group": "P-31c", "property": "relaxed structure and formation energy", "method": {"name": "r²SCAN+rVV10", "program": "dft"}, "notes": ["A learned potential took the relaxation's first steps, and DFT finished it. No distortion of lower symmetry was looked for, except any that an order of spins or orbitals brings, so the crystal may be unstable against one.", "The hull is built from a list of measured and predicted phases of these elements, in the same method. Most of those were relaxed by a learned potential and then loosely by DFT, which in a few left the potential's cell as it was.", "In our tests the cohesive energies of 22 transition metals missed by 0.4 eV per atom on average, and a compound carries its elements' errors in proportion.", "Our list of phases has no other structure of this formula, so none was compared.", "The gap of a halide in r²SCAN+rVV10 is typically 25 to 35% too narrow, by our tests."], "structure": {"cell": {"a": 6.507, "c": 15.472}, "sites": [["Cs", "2b", 0, 0, 0], ["Li", "2c", "1/3", "2/3", 0.25], ["Zr", "2d", "2/3", "1/3", 0.25], ["Cl", "12i", 0.0082, 0.3736, 0.6574]], "relaxed_in": "r²SCAN+rVV10", "before_relaxation": {"source": "a calculated one from the Alexandria database", "space_group": "P-31c", "cell": {"a": 6.73, "c": 15.439}, "sites": [["Cs", "2b", 0, 0, 0], ["Li", "2c", "1/3", "2/3", 0.25], ["Zr", "2d", "2/3", "1/3", 0.25], ["Cl", "12i", 0.0128, 0.3877, 0.6559]]}}, "values": {"formation_energy_eV_per_atom": -2.238, "energy_above_hull_meV_per_atom": 47, "cohesive_energy_eV_per_atom": 4.04, "band_gap_eV": 4.2, "gap_is_direct": false, "least_direct_gap_eV": 4.21, "density_g_per_cm3": 2.6, "volume_Å3_per_atom": 31.52, "magnetic_order": "none", "dimensions_of_bonding": 3, "is_polar": false, "nearest_neighbours_Å": {"Zr–Cl": 2.48, "Li–Cl": 2.55, "Cs–Cl": 3.42}, "neighbours": {"Cs": "6 Cl at 3.42 Å", "Li": "6 Cl at 2.55 Å [LiCl₆ octahedron, angles 82 to 96°]", "Zr": "6 Cl at 2.48 Å [ZrCl₆ octahedron, angles 85 to 96°]", "Cl": "1 Zr at 2.48 Å, 1 Li at 2.55 Å and 1 Cs at 3.42 Å"}, "shortest_distances_of_other_pairs_Å": {"Li–Zr": 3.76}, "lowest_mixture_of_other_formulas": [{"formula": "Cs2ZrCl6", "space_group": "Fm-3m", "share_of_atoms": 0.5, "formation_energy_eV_per_atom": -2.402, "structure_is_from": "the Materials Project"}, {"formula": "Li2ZrCl6", "space_group": "P-31c", "share_of_atoms": 0.5, "formation_energy_eV_per_atom": -2.168, "structure_is_by_analogy": true}], "energy_above_that_mixture_meV_per_atom": 47}, "notes_on_the_results": {"notes": ["Through its 6 Cl, Li shares edges with 3 Zr. Through its 6 Cl, Zr shares edges with 3 Li. That count leaves out Cs.", "The formation energy is relative to bcc Cs, bcc Li, ω-Zr (lower in r²SCAN+rVV10 than its usual form) and Cl₂ molecules.", "No moments survive from a start with parallel spins.", "The band gap is indirect, from M to Γ. The least direct gap lies at M."], "on_the_method": {"known_error": "On compounds with a large volume per atom in our tests, it missed measured formation enthalpies by 0.06 eV per atom and volumes by 1.7% on average. Its competing phases and elements may have used any of our builds. Put on one zero, their energies agreed within 0.13 meV per atom in nine of ten, but about one magnetic run in fifty ended in another state."}}, "run_times": {"relaxation_and_ground_state": ["The learned potential PET-MAD, first guess at the structure, which DFT may not use (18 atoms): 9 s on 4 vCPUs (Intel Xeon).", "r²SCAN+rVV10 single point, 2 runs (18 atoms): 5 s (32 k-points, spin-polarised) and 8 s (75 k-points) on 16 vCPUs.", "r²SCAN+rVV10 relaxation (18 atoms, 32 k-points, 5 steps): 14 s on 16 vCPUs (Intel Xeon).", "r²SCAN+rVV10 single point with band energies (18 atoms, 32 k-points, bands at 19 k-points): 5 s on 16 vCPUs (AMD EPYC).", "r²SCAN+rVV10 single point with band energies (18 atoms, 32 k-points, bands at 8 k-points): 17 s on 4 vCPUs (Intel Xeon).", "Together these used 10 vCPU-minutes."]}}